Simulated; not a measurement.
{"formula": "Ag2Mn2TaS6", "space_group": "C2/m", "property": "plasma frequency and Fermi velocity", "method": {"name": "r²SCAN", "program": "The DFT code and BoltzTraP2 26.3.1", "known_error": "In our tests on 28 metals, its plasma frequencies missed the measured ones by 13% in the median and were mostly too high, most of all in the magnets Fe and FeSn, at 1.7 and 2.6 times the measured."}, "notes": ["BoltzTraP2 interpolated the bands from 428 irreducible k-points. The sums over the Fermi surface are at 300 K, without spin–orbit coupling. The plasma frequency is Drude's, unscreened. All electrons are taken to have one mean free path λ, which isn't calculated. Correlations that make electrons heavier are left out.", "These are the figures of the magnetic order that is given, and can change much with that order.", "The remaining notes are on the crystal's structure and ground state.", "Without a U, r²SCAN can turn an insulating sulfide or selenide with moments into a metal, as r²SCAN did GaV₄S₈ in our tests, though most such metals had no gap in HSE06 either.", "r²SCAN can give a metal moments that are too large, or that the real one lacks, and can choose the wrong order."], "caution": "Some of these results are doubtful; see the notes after them.", "values": {"plasma_frequency_eV": 1.05, "rms_fermi_velocity_1e5_m_per_s": 1.99, "resistivity_times_mean_free_path_1e-16_ohm_m2": 96.5, "lowest_plasma_frequency_eV": 0.59, "highest_plasma_frequency_eV": 1.41, "resistivity_times_mean_free_path_along_best_axis_1e-16_ohm_m2": 60.2, "resistivity_times_mean_free_path_along_worst_axis_1e-16_ohm_m2": 264}, "structure": {"cell": {"a": 6.096, "b": 10.922, "c": 6.33, "beta": 89.91}, "sites": [["Ag", "4g", 0, 0.3354, 0], ["Mn", "4h", 0, 0.3336, 0.5], ["Ta", "2c", 0, 0, 0.5], ["S", "4i", 0.3195, 0, 0.7256], ["S", "8j", 0.1692, 0.1616, 0.2811]], "relaxed_in": "r²SCAN", "starting_structure": "a calculated one from the Alexandria database"}, "ground_state": {"method": "r²SCAN", "program": "dft", "energy_above_hull_meV_per_atom": 61, "magnetic_order": "antiferromagnetic"}, "notes_on_the_results": {"notes": ["The plasma frequency is 1.41 eV along b, 1.00 at 5° from a and 0.59 at 5° from the normal to the ab plane, with a root mean square of 1.05. On their own k-mesh, these sums have 0.21 states per eV and atom at the Fermi level.", "The resistivity times λ is 60.2 × 10⁻¹⁶ Ω m² along b, 93.5 at 5° from a and 264 at 5° from the normal to the ab plane, with a harmonic mean of 96.5.", "In this method it has few carriers, whose number rests on a slight overlap of the bands, so these figures are only rough.", "The remaining notes are on the crystal's structure and ground state.", "The crystal's relaxation moved far from the starting structure."]}, "run_times": {"this_property": ["r²SCAN single point with band energies, 6 runs (22 atoms, 256 k-points, spin-polarised): from 58 s (bands at 57 k-points) to 2.8 min (bands at 320 k-points) on 16 vCPUs (AMD EPYC), summing to 10 min.", "BoltzTraP2, band interpolation and Boltzmann transport, 3 runs (22 atoms, 8 bands): from 3 s (57 irreducible k-points) to 3 s (428 irreducible k-points) on 4 vCPUs (AMD EPYC), summing to 9 s.", "Together these used 2.8 vCPU-hours."]}}